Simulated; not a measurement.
{"formula": "Sc6IrCu5", "space_group": "Cmmm", "property": "Mössbauer parameters", "of": {"nucleus": "193Ir"}, "method": {"name": "r²SCAN", "program": "dft", "known_error": "These runs use's own PAW data, which differ from the ground state's."}, "notes": ["Spin–orbit coupling is left out, which can move the gradients at and beside Ir. In our tests it moved some heavy elements' by next to nothing, and Bi's in Bi₂Se₃ by over half."], "structure": {"cell": {"a": 4.578, "b": 13.769, "c": 6.438}, "sites": [["Sc", "4k", 0, 0, 0.2471], ["Sc", "8n", 0, 0.3346, 0.2488], ["Ir", "2b", 0.5, 0, 0], ["Cu", "2c", 0.5, 0, 0.5], ["Cu", "4i", 0, 0.1657, 0], ["Cu", "4j", 0, 0.1638, 0.5]], "relaxed_in": "r²SCAN", "starting_structure": "a calculated one from the Alexandria database"}, "values": {"sites": {"Ir": {"isomer_shift_mm_per_s": 2.15, "quadrupole_splitting_mm_per_s": 0.78, "Vzz_1e21_V_per_m2": 4.63, "asymmetry": 0.77, "Vzz_axis": "along c"}}}, "ground_state": {"method": "r²SCAN", "program": "dft", "energy_above_hull_meV_per_atom": 3, "magnetic_order": "none"}, "notes_on_the_results": {"notes": ["The parameters are for atoms at rest. Velocities are for the γ ray of 73 keV. The splitting has the sign of eQVzz, for the ground level's tabulated quadrupole moment Q of +751 mb (Stone, IAEA, INDC(NDS)-0833, 2021).", "By Löwdin's projections in the DFT code, Ir's d orbitals hold 8.17 electrons, and dxy + dx²−y² − (dxz + dyz)/2 − dz² is −0.01, with z along the axis of Vzz. These counts move charge from anions to cations, so they compare only between sites with like neighbours, and to about 0.03 electron. A positive imbalance makes Vzz more positive, but uneven p orbitals, which aren't counted, often outweigh it.", "The isomer shift is against Ir metal, from the density at the nucleus by a straight line that is fitted to the measured shifts of 7 sites. So few sites make the known error itself unsure, and five of them are complex ions, which we calculated in salts of our own choice."]}, "run_times": {"this_property": ["r²SCAN single point with electric field gradients (12 atoms, 900 k-points): 4.7 min on 4 vCPUs (Intel Xeon).", "r²SCAN single point with electric field gradients on a coarser k-mesh as a check (12 atoms, 432 k-points): 91 s on 4 vCPUs (Intel Xeon).", "r²SCAN single point (12 atoms, 432 k-points): 55 s on 4 vCPUs (AMD EPYC).", "Together these used 28 vCPU-minutes."]}}